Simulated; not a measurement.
{"material": "ZrGa₂ on Ge(111)", "family": "metallic compounds on silicon and germanium", "design": {"semiconductor": "Ge", "face": "(111)", "contact": "ZrGa2"}, "name": "ZrGa₂ on Ge(111)", "semiconductor": "Ge", "semiconductor_face": "(111)", "contact": "ZrGa2", "contact_structure": "relaxed from COD 1522709", "contact_space_group": "Cmmm", "spin": "none, so any magnetic order is left out", "terminating_element": null, "segregated_element": null, "method": "Periodic cells of alternating semiconductor and contact, each with two interfaces and its own orientation of the contact, which takes the strain. The learned potential PET-MAD chose each cell's endings and arrangement. Our DFT code then relaxed all but the semiconductor's middle in r²SCAN (PAW, 480 eV). A barrier joins r²SCAN's Fermi level to the bulk's HSE06 band edges through the electrostatic potential in that middle, with spin–orbit coupling in the valence edge. It and the interface energy are means of the cell's two interfaces. The interface energy is against the bulk semiconductor and the strained contact, whose strain energy is the learned potential's, at the chemical potentials given, which are in the middle of any range that is left free, and against the pure element for any added atoms. That with no reservoir has each cell at the potentials that favour it least, of those that the two crystals allow. A relaxation has settled once its forces are under 0.12 eV/Å and the next step promises under 0.03 eV, or once they are under 0.35 eV/Å and two steps have gained under 0.03 eV.", "check_against_measurements": {"summary": "This method failed its comparison with measurements on such contacts. Against published barriers of 12 compound contacts on Si and Ge, half of them sputtered nitrides and most with one reading, it was 0.30 eV off (root mean square). The difference between two contacts was 0.36 eV off, which is worse than the 0.26 eV of predicting none, and had the right sign in only 7 of 18 pairs that differ by 0.2 eV or more. Three of the nitrides, including the worst miss, had an amorphous layer at the interface, which the calculation lacks, but it fails without them too. SiGe and interface energies are unchecked. So these values are this method's, and aren't known to be a real contact's.", "properties": {}}, "known_limit": "In the comparison with measurements, six of the seven contacts on Ge whose electron barriers were calculated under 0.35 eV measure 0.49 to 0.60 eV. So a low calculated electron barrier on Ge, or a high one for holes, is probably not a real contact's.", "notes": ["every interface is clean and at 0 K; the search lets the outer 3 to 4 Å of each crystal mix, which for a reactive metal can take up most or all of the contact, as that may be only 11 Å thick", "the search is short and can miss the lowest arrangement, and the barriers have no image lowering or band bending", "the k-mesh is shifted to leave out the zone's centre, so states at a band's very edge aren't sampled; a negative barrier means that the Fermi level lies in the band, and its size is rough", "VASP supplied the band edges' small steps from the k-mesh to the true extrema, and the spin–orbit shift"], "caution": "Some of these results are doubtful; see the notes after them.", "electron_barrier_eV": 0.33, "hole_barrier_eV": 0.32, "hse06_band_gap_eV": 0.65, "interface_energy_J_per_m2": 0.55, "interface_energy_with_no_reservoir_J_per_m2": 1.22, "values_are": "means over the cells", "cells_without_a_result": 0, "barrier_standard_error_eV": 0.16, "barrier_standard_error_is": "from the difference between a cell's two interfaces", "chemical_potentials_against_the_elements_eV": {"Ge": 0.0, "Zr": -0.93, "Ga": -0.46}, "cells": [{"contact_face": "(110)", "contact_strains_percent": [2.9, -2.8], "area_angstrom2": 55.8, "formula": "Ga26Ge56Zr18", "electron_barrier_eV": 0.33, "hole_barrier_eV": 0.32, "interface_energy_J_per_m2": 0.48, "rough_electron_barriers_at_the_semiconductors_upper_and_lower_faces_from_the_field_in_its_middle_eV": [0.64, 0.02], "depth_of_the_deepest_atom_whose_bonding_differs_from_the_bulks_angstrom": 4.1, "k_mesh": [4, 4, 1], "largest_force_eV_per_angstrom": 0.104, "relaxation_settled": true, "thickest_mixed_layer_angstrom": 2.0, "contact_atoms": 44, "contact_atoms_over_3.6_angstrom_from_the_semiconductors": 26, "structure_from_the_learned_potential": {"lattice_angstrom": [[8.027, 0.0, 0.0], [-4.013, 6.951, 0.0], [1.915, -1.004, 36.601]], "species": ["Ga", "Ga", "Ga", "Ga", "Ga", "Ga", "Zr", "Zr", "Ga", "Ga", "Zr", "Zr", "Ge", "Ge", "Ge", "Ge", "Ge", "Ge", "Ge", "Ge", "Ge", "Ge", "Ge", "Ge", "Ge", "Ge", "Ge", "Ge", "Ge", "Ge", "Ge", "Ge", "Ge", "Ge", "Ge", "Ge", "Ge", "Ge", "Ge", "Ge", "Ge", "Ge", "Ge", "Ge", "Ge", "Ge", "Ge", "Ge", "Ge", "Ge", "Ge", "Ge", "Ge", "Ge", "Ge", "Ge", "Ge", "Ge", "Ge", "Ge", "Ge", "Ge", "Zr", "Zr", "Ge", "Ge", "Ge", "Ge", "Ge", "Ge", "Zr", "Zr", "Ga", "Ga", "Zr", "Zr", "Ga", "Ga", "Ga", "Ga", "Ga", "Ga", "Zr", "Zr", "Ga", "Ga", "Zr", "Zr", "Ga", "Ga", "Ga", "Ga", "Ga", "Ga", "Zr", "Zr", "Ga", "Ga", "Zr", "Zr"], "cartesian_positions_angstrom": [[4.005, 4.601, -13.948], [-0.008, 4.601, -13.949], [2.004, 2.182, -13.275], [6.017, 2.182, -13.275], [4.008, 0.203, -12.792], [-0.005, 0.204, -12.792], [2.001, 4.592, -11.883], [-2.012, 4.592, -11.883], [-0.004, 2.75, -11.361], [4.009, 2.75, -11.361], [6.014, 0.962, -10.722], [2.001, 0.962, -10.722], [-0.007, 5.925, -10.618], [4.007, 5.924, -10.618], [2.015, 3.6, -8.976], [-1.998, 3.599, -8.976], [-4.001, 6.959, -8.41], [0.012, 6.96, -8.41], [6.033, 1.333, -7.8], [2.019, 1.332, -7.8], [0.009, 4.542, -7.782], [4.023, 4.543, -7.782], [2.007, 1.158, -5.325], [0.0, 4.634, -5.325], [6.02, 1.158, -5.325], [4.013, 4.634, -5.325], [4.013, 2.317, -4.506], [2.007, 5.793, -4.506], [0.0, 2.317, -4.506], [-2.007, 5.793, -4.506], [4.013, 2.317, -2.048], [2.007, 5.793, -2.048], [0.0, 2.317, -2.048], [-2.007, 5.793, -2.048], [-2.007, 3.476, -1.229], [-4.013, 6.951, -1.229], [2.007, 3.476, -1.229], [0.0, 6.951, -1.229], [6.02, 3.476, 1.229], [4.013, 6.951, 1.229], [2.007, 3.476, 1.229], [0.0, 6.951, 1.229], [0.0, 4.634, 2.048], [2.007, 1.158, 2.048], [4.013, 4.634, 2.048], [6.02, 1.158, 2.048], [0.0, 4.634, 4.506], [2.007, 1.158, 4.506], [4.013, 4.634, 4.506], [6.02, 1.158, 4.506], [2.007, 5.793, 5.325], [4.013, 2.317, 5.325], [-2.007, 5.793, 5.325], [0.0, 2.317, 5.325], [2.029, 5.816, 7.83], [-1.984, 5.815, 7.83], [4.006, 2.355, 7.746], [-0.007, 2.355, 7.746], [0.031, 0.04, 8.71], [4.044, 0.04, 8.71], [-2.032, 3.519, 8.785], [1.981, 3.519, 8.785], [7.922, 2.258, 10.613], [3.908, 2.257, 10.613], [1.849, 7.069, 11.098], [5.862, 7.069, 11.098], [3.922, 4.915, 11.564], [-0.091, 4.915, 11.564], [5.914, 2.347, 12.573], [1.901, 2.346, 12.573], [-0.111, 7.125, 13.216], [3.902, 7.125, 13.216], [5.913, 5.271, 13.673], [1.899, 5.27, 13.673], [3.91, 3.446, 14.215], [7.923, 3.446, 14.215], [1.898, 1.213, 14.983], [5.911, 1.213, 14.983], [-0.1, 5.843, 15.662], [3.913, 5.843, 15.662], [1.902, 3.582, 16.306], [5.915, 3.582, 16.306], [3.908, 1.372, 16.968], [7.922, 1.372, 16.968], [1.903, 6.445, 17.556], [5.916, 6.445, 17.556], [-0.102, 4.576, 18.131], [3.911, 4.576, 18.131], [1.902, 2.378, 18.765], [5.916, 2.378, 18.765], [-0.098, 7.056, 19.446], [3.915, 7.056, 19.446], [5.919, 4.69, 20.149], [1.906, 4.69, 20.149], [3.913, 2.535, 20.855], [7.926, 2.535, 20.855], [1.907, 7.629, 21.35], [5.92, 7.629, 21.35], [-0.098, 5.724, 21.868], [3.915, 5.724, 21.868]]}, "structure_relaxed_in_r2scan": {"lattice_angstrom": [[8.027, 0.0, 0.0], [-4.013, 6.951, 0.0], [1.903, -1.021, 36.591]], "species": ["Ga", "Ga", "Ga", "Ga", "Ga", "Ga", "Zr", "Zr", "Ga", "Ga", "Zr", "Zr", "Ge", "Ge", "Ge", "Ge", "Ge", "Ge", "Ge", "Ge", "Ge", "Ge", "Ge", "Ge", "Ge", "Ge", "Ge", "Ge", "Ge", "Ge", "Ge", "Ge", "Ge", "Ge", "Ge", "Ge", "Ge", "Ge", "Ge", "Ge", "Ge", "Ge", "Ge", "Ge", "Ge", "Ge", "Ge", "Ge", "Ge", "Ge", "Ge", "Ge", "Ge", "Ge", "Ge", "Ge", "Ge", "Ge", "Ge", "Ge", "Ge", "Ge", "Zr", "Zr", "Ge", "Ge", "Ge", "Ge", "Ge", "Ge", "Zr", "Zr", "Ga", "Ga", "Zr", "Zr", "Ga", "Ga", "Ga", "Ga", "Ga", "Ga", "Zr", "Zr", "Ga", "Ga", "Zr", "Zr", "Ga", "Ga", "Ga", "Ga", "Ga", "Ga", "Zr", "Zr", "Ga", "Ga", "Zr", "Zr"], "cartesian_positions_angstrom": [[4.009, 4.609, -13.975], [-0.004, 4.609, -13.975], [2.003, 2.227, -13.304], [6.016, 2.227, -13.304], [3.996, 0.172, -12.781], [-0.018, 0.172, -12.781], [2.007, 4.601, -11.9], [-2.006, 4.601, -11.9], [0.007, 2.764, -11.39], [4.02, 2.764, -11.39], [6.016, 0.972, -10.739], [2.003, 0.972, -10.739], [0.002, 5.925, -10.614], [4.016, 5.925, -10.614], [2.011, 3.605, -9.004], [-2.002, 3.605, -9.004], [-3.999, 6.93, -8.405], [0.014, 6.93, -8.405], [6.026, 1.324, -7.802], [2.013, 1.324, -7.802], [0.002, 4.506, -7.77], [4.015, 4.506, -7.77], [2.007, 1.158, -5.325], [0.0, 4.634, -5.325], [6.02, 1.158, -5.325], [4.013, 4.634, -5.325], [4.013, 2.317, -4.506], [2.007, 5.793, -4.506], [0.0, 2.317, -4.506], [-2.007, 5.793, -4.506], [4.013, 2.317, -2.048], [2.007, 5.793, -2.048], [0.0, 2.317, -2.048], [-2.007, 5.793, -2.048], [-2.007, 3.476, -1.229], [-4.013, 6.951, -1.229], [2.007, 3.476, -1.229], [0.0, 6.951, -1.229], [6.02, 3.476, 1.229], [4.013, 6.951, 1.229], [2.007, 3.476, 1.229], [0.0, 6.951, 1.229], [0.0, 4.634, 2.048], [2.007, 1.158, 2.048], [4.013, 4.634, 2.048], [6.02, 1.158, 2.048], [0.0, 4.634, 4.506], [2.007, 1.158, 4.506], [4.013, 4.634, 4.506], [6.02, 1.158, 4.506], [2.007, 5.793, 5.325], [4.013, 2.317, 5.325], [-2.007, 5.793, 5.325], [0.0, 2.317, 5.325], [2.007, 5.827, 7.82], [-2.007, 5.827, 7.82], [4.002, 2.393, 7.736], [-0.011, 2.393, 7.736], [0.0, 0.076, 8.67], [4.013, 0.076, 8.67], [-2.038, 3.537, 8.796], [1.975, 3.537, 8.796], [7.94, 2.294, 10.619], [3.927, 2.294, 10.619], [1.936, 7.146, 11.071], [5.95, 7.146, 11.071], [3.943, 4.851, 11.651], [-0.07, 4.851, 11.651], [5.94, 2.338, 12.576], [1.927, 2.338, 12.576], [-0.086, 7.092, 13.196], [3.928, 7.092, 13.196], [5.92, 5.237, 13.74], [1.907, 5.237, 13.739], [3.92, 3.382, 14.242], [7.933, 3.382, 14.242], [1.921, 1.156, 14.995], [5.934, 1.155, 14.995], [-0.1, 5.838, 15.662], [3.913, 5.838, 15.662], [1.905, 3.586, 16.294], [5.918, 3.586, 16.294], [3.914, 1.394, 16.954], [7.928, 1.394, 16.954], [1.908, 6.442, 17.551], [5.921, 6.443, 17.551], [-0.103, 4.552, 18.111], [3.91, 4.552, 18.111], [1.904, 2.376, 18.777], [5.917, 2.376, 18.777], [-0.102, 7.03, 19.425], [3.911, 7.03, 19.425], [5.902, 4.74, 20.134], [1.889, 4.74, 20.134], [3.9, 2.553, 20.843], [7.913, 2.553, 20.843], [1.889, 7.635, 21.304], [5.902, 7.635, 21.304], [-0.118, 5.74, 21.891], [3.896, 5.74, 21.891]]}}, {"contact_face": "(110)", "contact_strains_percent": [2.9, -2.8], "area_angstrom2": 55.8, "formula": "Ga26Ge63Zr18", "electron_barrier_eV": 0.32, "hole_barrier_eV": 0.33, "interface_energy_J_per_m2": 0.62, "rough_electron_barriers_at_the_semiconductors_upper_and_lower_faces_from_the_field_in_its_middle_eV": [0.27, 0.38], "depth_of_the_deepest_atom_whose_bonding_differs_from_the_bulks_angstrom": 4.1, "k_mesh": [4, 4, 1], "largest_force_eV_per_angstrom": 0.07, "relaxation_settled": true, "thickest_mixed_layer_angstrom": 2.1, "contact_atoms": 44, "contact_atoms_over_3.6_angstrom_from_the_semiconductors": 28, "structure_from_the_learned_potential": {"lattice_angstrom": [[8.027, 0.0, 0.0], [-4.013, 6.951, 0.0], [-2.482, 1.496, 39.657]], "species": ["Ga", "Ga", "Ga", "Ga", "Ga", "Ga", "Zr", "Zr", "Ga", "Ga", "Zr", "Zr", "Ge", "Ge", "Ge", "Ge", "Ge", "Ge", "Ge", "Ge", "Ge", "Ge", "Ge", "Ge", "Ge", "Ge", "Ge", "Ge", "Ge", "Ge", "Ge", "Ge", "Ge", "Ge", "Ge", "Ge", "Ge", "Ge", "Ge", "Ge", "Ge", "Ge", "Ge", "Ge", "Ge", "Ge", "Ge", "Ge", "Ge", "Ge", "Ge", "Ge", "Ge", "Ge", "Ge", "Ge", "Ge", "Ge", "Ge", "Ge", "Ge", "Ge", "Ge", "Ge", "Ge", "Ge", "Ge", "Ge", "Zr", "Ge", "Ge", "Ge", "Ge", "Zr", "Ge", "Ge", "Ge", "Zr", "Zr", "Ga", "Ga", "Zr", "Zr", "Ga", "Ga", "Ga", "Ga", "Ga", "Ga", "Zr", "Zr", "Ga", "Ga", "Zr", "Zr", "Ga", "Ga", "Ga", "Ga", "Ga", "Ga", "Zr", "Zr", "Ga", "Ga", "Zr", "Zr"], "cartesian_positions_angstrom": [[2.323, 3.65, -16.953], [4.338, 0.179, -16.96], [-0.696, 4.231, -16.208], [1.315, 0.748, -16.208], [6.341, 1.336, -15.508], [4.333, 4.811, -15.505], [1.475, 5.477, -14.969], [3.484, 1.999, -14.969], [0.862, 2.804, -14.328], [-1.144, 6.28, -14.323], [-1.875, 3.543, -13.784], [0.132, 0.068, -13.784], [3.959, 2.281, -12.179], [1.952, 5.757, -12.178], [-1.975, 5.805, -11.899], [0.032, 2.33, -11.9], [2.076, 3.511, -11.129], [4.082, 0.035, -11.128], [5.927, 3.419, -11.028], [3.92, 6.895, -11.028], [0.009, 6.953, -8.664], [2.016, 3.477, -8.665], [-2.0, 3.476, -8.575], [-4.007, 6.952, -8.575], [2.037, 1.173, -7.8], [0.031, 4.648, -7.8], [6.005, 1.146, -7.782], [3.998, 4.622, -7.783], [2.007, 1.158, -5.325], [0.0, 4.634, -5.325], [6.02, 1.158, -5.325], [4.013, 4.634, -5.325], [4.013, 2.317, -4.506], [2.007, 5.793, -4.506], [0.0, 2.317, -4.506], [-2.007, 5.793, -4.506], [4.013, 2.317, -2.048], [2.007, 5.793, -2.048], [0.0, 2.317, -2.048], [-2.007, 5.793, -2.048], [-2.007, 3.476, -1.229], [-4.013, 6.951, -1.229], [2.007, 3.476, -1.229], [0.0, 6.951, -1.229], [6.02, 3.476, 1.229], [4.013, 6.951, 1.229], [2.007, 3.476, 1.229], [0.0, 6.951, 1.229], [0.0, 4.634, 2.048], [2.007, 1.158, 2.048], [4.013, 4.634, 2.048], [6.02, 1.158, 2.048], [0.0, 4.634, 4.506], [2.007, 1.158, 4.506], [4.013, 4.634, 4.506], [6.02, 1.158, 4.506], [2.007, 5.793, 5.325], [4.013, 2.317, 5.325], [-2.007, 5.793, 5.325], [0.0, 2.317, 5.325], [0.023, 2.358, 7.776], [4.013, 2.286, 7.774], [2.031, 5.691, 7.799], [-1.979, 5.904, 7.826], [-2.064, 3.566, 8.58], [-0.062, 0.035, 8.648], [4.127, -0.004, 8.657], [2.066, 3.39, 8.849], [-0.168, 2.658, 10.682], [5.186, 3.437, 10.987], [3.086, 6.869, 11.05], [-2.2, 6.453, 11.278], [0.474, 6.893, 11.162], [2.812, 2.227, 11.536], [1.4, 4.606, 11.781], [-1.285, 4.447, 12.778], [0.62, 1.077, 12.829], [3.856, 5.099, 13.097], [5.792, 1.695, 13.112], [1.321, 6.033, 13.99], [3.36, 2.542, 14.184], [-1.358, 6.799, 14.367], [0.691, 3.342, 14.377], [7.69, 0.406, 15.113], [5.703, 3.89, 15.126], [2.828, 4.6, 15.754], [4.835, 1.072, 15.761], [1.824, 1.661, 16.429], [-0.195, 5.135, 16.43], [-3.063, 5.804, 17.134], [-1.048, 2.291, 17.135], [4.323, 3.102, 17.64], [2.326, 6.578, 17.714], [1.707, 3.915, 18.237], [3.72, 0.426, 18.238], [0.834, 1.086, 18.907], [-1.194, 4.545, 18.9], [3.843, 5.117, 19.593], [5.826, 1.68, 19.595], [0.825, 5.714, 20.282], [2.852, 2.25, 20.276], [-2.062, 6.362, 20.945], [-0.054, 2.885, 20.945], [5.347, 3.689, 21.523], [7.35, 0.212, 21.499], [2.722, 4.495, 22.058], [4.732, 1.012, 22.058]]}, "structure_relaxed_in_r2scan": {"lattice_angstrom": [[8.027, 0.0, 0.0], [-4.013, 6.951, 0.0], [-2.474, 1.501, 39.62]], "species": ["Ga", "Ga", "Ga", "Ga", "Ga", "Ga", "Zr", "Zr", "Ga", "Ga", "Zr", "Zr", "Ge", "Ge", "Ge", "Ge", "Ge", "Ge", "Ge", "Ge", "Ge", "Ge", "Ge", "Ge", "Ge", "Ge", "Ge", "Ge", "Ge", "Ge", "Ge", "Ge", "Ge", "Ge", "Ge", "Ge", "Ge", "Ge", "Ge", "Ge", "Ge", "Ge", "Ge", "Ge", "Ge", "Ge", "Ge", "Ge", "Ge", "Ge", "Ge", "Ge", "Ge", "Ge", "Ge", "Ge", "Ge", "Ge", "Ge", "Ge", "Ge", "Ge", "Ge", "Ge", "Ge", "Ge", "Ge", "Ge", "Zr", "Ge", "Ge", "Ge", "Ge", "Zr", "Ge", "Ge", "Ge", "Zr", "Zr", "Ga", "Ga", "Zr", "Zr", "Ga", "Ga", "Ga", "Ga", "Ga", "Ga", "Zr", "Zr", "Ga", "Ga", "Zr", "Zr", "Ga", "Ga", "Ga", "Ga", "Ga", "Ga", "Zr", "Zr", "Ga", "Ga", "Zr", "Zr"], "cartesian_positions_angstrom": [[2.308, 3.625, -16.953], [4.327, 0.155, -16.955], [-0.68, 4.221, -16.218], [1.326, 0.746, -16.221], [6.374, 1.325, -15.536], [4.371, 4.807, -15.539], [1.498, 5.477, -14.953], [3.507, 2.001, -14.955], [0.874, 2.787, -14.333], [-1.135, 6.263, -14.335], [-1.865, 3.54, -13.799], [0.146, 0.063, -13.799], [3.956, 2.253, -12.163], [1.949, 5.729, -12.164], [-1.974, 5.79, -11.885], [0.029, 2.315, -11.886], [2.078, 3.487, -11.104], [4.087, 0.013, -11.103], [5.913, 3.398, -11.012], [3.908, 6.874, -11.014], [0.015, 6.953, -8.646], [2.021, 3.477, -8.646], [-1.992, 3.485, -8.562], [-3.999, 6.961, -8.563], [2.04, 1.173, -7.794], [0.033, 4.649, -7.793], [6.009, 1.157, -7.781], [4.002, 4.632, -7.782], [2.007, 1.158, -5.325], [0.0, 4.634, -5.325], [6.02, 1.158, -5.325], [4.013, 4.634, -5.325], [4.013, 2.317, -4.506], [2.007, 5.793, -4.506], [0.0, 2.317, -4.506], [-2.007, 5.793, -4.506], [4.013, 2.317, -2.048], [2.007, 5.793, -2.048], [0.0, 2.317, -2.048], [-2.007, 5.793, -2.048], [-2.007, 3.476, -1.229], [-4.013, 6.951, -1.229], [2.007, 3.476, -1.229], [0.0, 6.951, -1.229], [6.02, 3.476, 1.229], [4.013, 6.951, 1.229], [2.007, 3.476, 1.229], [0.0, 6.951, 1.229], [0.0, 4.634, 2.048], [2.007, 1.158, 2.048], [4.013, 4.634, 2.048], [6.02, 1.158, 2.048], [0.0, 4.634, 4.506], [2.007, 1.158, 4.506], [4.013, 4.634, 4.506], [6.02, 1.158, 4.506], [2.007, 5.793, 5.325], [4.013, 2.317, 5.325], [-2.007, 5.793, 5.325], [0.0, 2.317, 5.325], [0.023, 2.428, 7.781], [4.021, 2.308, 7.749], [2.055, 5.707, 7.813], [-1.98, 5.956, 7.836], [-2.097, 3.621, 8.586], [-0.056, 0.105, 8.685], [4.144, 0.03, 8.656], [2.102, 3.396, 8.86], [-0.212, 2.694, 10.67], [5.078, 3.429, 10.968], [2.978, 6.911, 11.069], [-2.222, 6.246, 11.237], [0.413, 6.934, 11.177], [2.762, 2.24, 11.507], [1.422, 4.61, 11.777], [-1.294, 4.377, 12.761], [0.604, 1.036, 12.752], [3.82, 5.092, 13.124], [5.768, 1.677, 13.124], [1.292, 6.019, 14.003], [3.318, 2.5, 14.14], [-1.381, 6.757, 14.349], [0.667, 3.305, 14.354], [7.684, 0.42, 15.083], [5.664, 3.87, 15.103], [2.792, 4.559, 15.774], [4.786, 1.061, 15.773], [1.823, 1.642, 16.432], [-0.205, 5.113, 16.43], [-3.088, 5.789, 17.074], [-1.073, 2.282, 17.077], [4.314, 3.092, 17.683], [2.308, 6.568, 17.7], [1.679, 3.898, 18.215], [3.697, 0.399, 18.217], [0.792, 1.055, 18.886], [-1.24, 4.514, 18.881], [3.845, 5.125, 19.572], [5.842, 1.662, 19.573], [0.865, 5.714, 20.243], [2.879, 2.241, 20.238], [-2.044, 6.36, 20.913], [-0.028, 2.882, 20.908], [5.355, 3.678, 21.502], [7.358, 0.201, 21.498], [2.728, 4.474, 22.025], [4.741, 0.992, 22.025]]}}], "notes_on_the_results": {"notes": ["at electron barriers under 0.28 eV the Fermi level is inside r²SCAN's own conduction band, whose electrons may hold the barrier up", "at hole barriers under 0.02 eV the Fermi level is inside r²SCAN's own valence band, whose holes may hold the barrier up", "in all of its cells the two crystals have mixed, so the interface isn't abrupt: the barrier there is that of the mixed layer found, and not of the contact's own crystal and face, and the interface energy includes the heat of that reaction, as far as this thin cell and short search let it go", "the search could add or remove atoms at the chemical potentials given, as if from a reservoir, and the interface energy includes what that gained; had the two crystals been their only source, with pure elements left over, the same cells would give 1.22 J/m², or less if those elements reacted in turn"]}, "run_times": ["structure search with the learned potential PET-MAD, 2 runs (100 to 107 atoms): 612 to 716 s each on 16 vCPUs (AMD EPYC, Intel Xeon).", "r²SCAN relaxation in our DFT code, 2 runs (100 to 107 atoms): 78 to 184 s each on 16 vCPUs (AMD EPYC).", "r²SCAN single point in our DFT code (100 atoms): 332 s on 16 vCPUs (AMD EPYC).", "r²SCAN single point in our DFT code (107 atoms): 136 s on 16 vCPUs (AMD EPYC)."]}